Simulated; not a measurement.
{"material": "amorphous SiO₂/largely crystalline HfO₂ with an oxide layer of 75% Zr and 25% Gd", "family": "dipole layers between amorphous silica and largely crystalline hafnia", "design": {"dopant": "Gd", "codopant": "Zr", "share": 75}, "added_cations_1e14_per_cm2": {"Gd": 1.81, "Zr": 5.44}, "method": "Learned potentials made this structure. NEP89 quenched the two films, and PET-MAD relaxed them, and then, with every mass set to 25 u, melted the middle of the stack at 5000 K, held it at 3200 K for 4.5 ps, cooled it to 1400 K in 9 ps and then to 100 K, and relaxed it. r²SCAN in VASP at 420 eV (PAW, Γ point, dipole correction) then relaxed it for up to 12 steps, towards 0.12 eV/Å. Atoms tagged 0 stayed where the potentials put them, and those tagged 2 moved as one body. A threshold shift is the vacuum step of a blank, which is the same stack with a layer of HfO₂, less this stack's. The learned potential is poor for open 4f shells, so it melted Y in place of Gd, and only the DFT relaxation tells the two apart. There Gd is trivalent, with its 4f electrons held in the core, so their levels are left out of the gap. Our DFT code has no PAW file of Eu, Gd or Yb with 4f in the core, so VASP calculated these cells. The undoped ones are our DFT code's.", "check_against_measurements": "This method missed its check: for six elements, differences between mean shifts were 0.32 V off, where 0.25 was allowed and predicting no change gives 0.44. That supports a large change's direction, and not its size. The other quantities are unchecked. Measured with Gd alone, in other stacks: about −0.35 V from a cap of unknown dose, though +0.11 V without the gate's silicon overlayer (Caraveo-Frescas et al., Applied Physics Letters, 2012). No measured shift was compared for Zr.", "limits": "There is no silicon channel, gate metal or fixed charge, and the layer was put at the interface by hand. The potentials have no explicit long-range electrostatics. PET-MAD's energies favour large dipoles more than r²SCAN's do, so it probably exaggerates differences between layers. The slab's free faces can set its gap. The melt's height is fixed by an assumed volume for each oxide, which the added thickness mostly repeats.", "note": "This is one small glass. Its step scatters from glass to glass by 0.6 to 1.2 V, depending on the layer, so only the mean of many is a prediction. A state's shares are of its weight inside VASP's PAW spheres, and another division would give other shares.", "zero_of_the_shifts": "The blank only adds HfO₂ to HfO₂, which should shift nothing, yet its vacuum step lies 0.26 ± 0.05 V from that of the stack with no layer, for an unknown cause. So the zero of these shifts is unsure by about that much, and those from the blank were mostly more negative than the measured ones. This layer's mean shift is negative from the blank and positive from the stack with no layer, so the calculation doesn't show which way it moves a threshold.", "threshold_shift_of_all_cells_V": {"mean": -0.094, "standard_error": 0.072, "cells": 128, "mean_from_the_stack_with_no_layer": 0.171}, "r2SCAN": {"vacuum_step_hafnia_less_silica_eV": -1.576, "slab_gap_eV": 4.492, "highest_filled_state_shares": {"O": 0.93, "Si": 0.0, "Hf": 0.03, "Zr": 0.03, "Gd": 0.02}, "lowest_empty_state_shares": {"O": 0.15, "Si": 0.0, "Hf": 0.83, "Zr": 0.02, "Gd": 0.0}, "threshold_shift_V": 0.809, "largest_force_left_eV_per_angstrom": 0.072, "dopants": {"Gd": {"effective_coordination_number": 4.47, "oxygen_bond_angstrom": 2.287, "share_of_its_oxygens_on_Si": 0.4, "share_of_its_oxygens_on_Hf": 0.5}, "Zr": {"effective_coordination_number": 5.19, "oxygen_bond_angstrom": 2.066, "share_of_its_oxygens_on_Si": 0.29, "share_of_its_oxygens_on_Hf": 0.61}}, "Si_O_Si_bridges": 42, "oxygens_on_one_Si": 12, "O_O_bonds": 0}, "structure_from_the_learned_potentials": {"cell_angstrom": [10.5, 10.5, 29.0], "elements": "O Si Si O O Si Si O O Si O O O O O O Si Si O O O O O Si O O O O O Si O O Si Si Si O O O O O Si O Si O O Si O Si O O O O O O Si Si Si O Si O Si O O O O O Si Si Si O O O O O Hf O O O O O Hf O Hf O Hf O O O O Hf O O O O O Hf O Hf Hf O Hf O O Hf Hf O O O O Hf O O Hf O O Hf Hf O Hf Hf O Hf Hf O O O Hf O O O O Hf O Hf O O Hf Hf O O O O O O Zr O Zr Zr Zr O O Zr Gd O O O O O O O O Gd O O O O Zr", "tags": "10001001011011011111001100001111101001110010110010011001110010110010011122221221212122121122222112222121121211221221121211111121211221122211111111111111111111111111111", "positions_angstrom": [[1.529, 2.991, 10.627], [0.858, 0.258, 6.465], [0.683, 7.931, 6.117], [0.767, 7.976, 7.747], [6.854, 4.224, 14.089], [5.648, 7.048, 6.371], [1.409, 3.101, 6.53], [6.031, 8.014, 11.524], [6.904, 7.275, 5.319], [5.361, 0.179, 15.337], [3.738, 10.47, 15.122], [8.52, 2.298, 7.992], [4.392, 2.329, 11.781], [3.474, 7.912, 12.15], [2.857, 6.079, 7.837], [5.175, 10.492, 11.272], [10.061, 7.63, 12.807], [4.816, 1.422, 10.513], [2.558, 10.36, 12.288], [1.956, 8.835, 10.05], [10.346, 3.455, 6.272], [1.143, 9.414, 5.583], [3.539, 10.226, 18.059], [9.21, 0.249, 10.739], [4.306, 6.373, 5.716], [8.108, 4.556, 6.771], [7.948, 8.412, 7.404], [8.141, 2.042, 5.519], [7.888, 9.908, 11.286], [7.506, 2.443, 9.259], [9.403, 7.109, 11.415], [1.766, 5.583, 10.281], [4.734, 7.041, 11.627], [8.178, 8.204, 5.783], [6.393, 9.466, 10.923], [1.36, 10.481, 7.988], [1.685, 6.778, 5.589], [3.486, 1.436, 9.544], [6.294, 9.336, 9.344], [2.233, 2.44, 14.112], [8.206, 0.493, 6.073], [6.148, 6.028, 7.52], [6.774, 5.599, 13.268], [6.993, 0.261, 7.168], [0.997, 8.232, 12.438], [2.236, 8.897, 11.676], [1.627, 2.932, 8.117], [8.802, 3.104, 6.596], [10.022, 9.798, 9.632], [5.395, 8.51, 7.101], [6.852, 3.969, 9.022], [9.807, 4.618, 10.588], [4.302, 6.393, 10.199], [9.749, 0.4, 6.587], [2.838, 5.842, 6.243], [2.581, 2.778, 9.405], [8.693, 5.804, 10.747], [10.146, 0.567, 12.005], [6.639, 9.308, 7.836], [1.596, 1.596, 5.897], [0.862, 4.423, 11.041], [2.412, 4.269, 5.957], [1.796, 7.925, 15.41], [6.095, 1.704, 9.575], [9.667, 7.594, 5.594], [8.064, 9.692, 5.078], [3.141, 5.574, 9.381], [0.899, 9.18, 8.838], [7.376, 5.182, 8.088], [8.202, 6.081, 9.204], [0.881, 4.494, 12.637], [3.628, 4.028, 9.317], [4.615, 6.516, 22.111], [4.285, 8.265, 23.922], [3.136, 10.016, 23.496], [7.094, 4.766, 23.875], [8.553, 4.668, 19.978], [9.538, 8.269, 23.919], [7.136, 10.019, 21.916], [0.833, 2.908, 18.347], [0.473, 1.266, 22.389], [5.996, 8.275, 20.312], [5.729, 4.765, 22.397], [8.472, 8.238, 20.011], [3.139, 3.015, 23.493], [1.842, 4.771, 23.872], [6.075, 9.969, 18.373], [7.142, 6.51, 21.914], [6.179, 3.065, 18.237], [7.42, 10.005, 19.851], [4.612, 3.016, 22.103], [4.611, 10.019, 22.111], [9.864, 6.519, 22.106], [1.84, 1.266, 23.862], [9.537, 4.771, 23.922], [2.201, 10.066, 19.764], [1.922, 5.319, 15.148], [8.392, 6.516, 23.499], [5.727, 1.268, 22.4], [9.535, 1.262, 23.917], [8.391, 3.017, 23.504], [9.421, 8.059, 16.353], [1.887, 3.02, 21.909], [2.269, 3.072, 19.702], [4.889, 1.323, 18.487], [7.143, 3.016, 21.918], [0.753, 1.128, 20.238], [9.863, 3.02, 22.114], [0.958, 9.956, 18.098], [9.988, 1.249, 18.668], [9.857, 10.016, 22.101], [7.096, 8.266, 23.868], [9.953, 4.604, 18.392], [1.887, 10.013, 21.908], [1.891, 6.516, 21.909], [7.425, 3.021, 19.818], [7.341, 6.438, 19.806], [4.282, 1.27, 23.921], [4.856, 8.373, 18.459], [3.139, 6.515, 23.497], [3.638, 2.918, 18.191], [0.824, 3.771, 14.435], [1.938, 6.558, 19.784], [5.899, 6.593, 18.348], [0.749, 4.824, 20.149], [3.239, 5.044, 19.479], [0.478, 4.77, 22.394], [10.087, 6.525, 13.982], [1.844, 8.268, 23.866], [8.573, 1.281, 20.117], [0.698, 8.283, 20.203], [8.39, 10.015, 23.498], [7.093, 1.27, 23.876], [0.37, 6.56, 15.824], [3.878, 7.98, 16.776], [4.284, 4.762, 23.916], [0.477, 8.27, 22.391], [5.725, 8.267, 22.397], [7.252, 6.904, 14.138], [3.237, 8.182, 19.691], [6.023, 4.745, 20.245], [6.017, 1.294, 20.221], [3.294, 1.271, 20.026], [6.087, 9.245, 15.424], [9.833, 8.246, 18.503], [0.894, 6.672, 18.012], [3.57, 1.265, 13.276], [4.878, 4.661, 18.206], [10.021, 0.506, 14.011], [5.635, 1.135, 14.019], [10.202, 4.696, 16.323], [2.298, 9.59, 16.36], [7.348, 2.391, 15.064], [8.827, 2.872, 18.134], [0.945, 0.109, 15.299], [4.605, 5.121, 16.373], [8.533, 1.699, 10.311], [9.281, 8.906, 13.494], [9.652, 2.505, 14.434], [5.714, 1.252, 16.502], [8.267, 0.249, 14.96], [3.722, 6.544, 15.128], [8.866, 10.072, 18.286], [7.499, 5.419, 11.794], [8.838, 6.414, 18.33], [5.138, 6.021, 12.878], [7.964, 8.59, 15.022]]}, "structure_after_r2SCAN": {"cell_angstrom": [10.5, 10.5, 29.0], "elements": "O Si Si O O Si Si O O Si O O O O O O Si Si O O O O O Si O O O O O Si O O Si Si Si O O O O O Si O Si O O Si O Si O O O O O O Si Si Si O Si O Si O O O O O Si Si Si O O O O O Hf O O O O O Hf O Hf O Hf O O O O Hf O O O O O Hf O Hf Hf O Hf O O Hf Hf O O O O Hf O O Hf O O Hf Hf O Hf Hf O Hf Hf O O O Hf O O O O Hf O Hf O O Hf Hf O O O O O O Zr O Zr Zr Zr O O Zr Gd O O O O O O O O Gd O O O O Zr", "tags": "10001001011011011111001100001111101001110010110010011001110010110010011122221221212122121122222112222121121211221221121211111121211221122211111111111111111111111111111", "positions_angstrom": [[1.58, 2.929, 10.598], [0.858, 0.258, 6.465], [0.683, 7.931, 6.117], [0.767, 7.976, 7.747], [6.858, 4.088, 13.976], [5.648, 7.048, 6.371], [1.409, 3.101, 6.53], [6.036, 8.02, 11.53], [6.904, 7.275, 5.319], [5.339, 0.005, 15.062], [3.714, 10.309, 14.858], [8.52, 2.298, 7.992], [4.389, 2.345, 11.673], [3.471, 7.814, 12.114], [2.857, 6.079, 7.837], [5.166, 10.489, 11.222], [10.063, 7.592, 12.67], [4.83, 1.408, 10.437], [2.584, 10.316, 12.156], [1.98, 8.776, 9.999], [10.346, 3.455, 6.272], [1.143, 9.414, 5.583], [3.537, 10.002, 17.803], [9.214, 0.254, 10.7], [4.306, 6.373, 5.716], [8.108, 4.556, 6.771], [7.948, 8.412, 7.404], [8.141, 2.042, 5.519], [7.884, 9.935, 11.264], [7.517, 2.451, 9.255], [9.439, 7.096, 11.265], [1.831, 5.529, 10.312], [4.77, 7.006, 11.557], [8.178, 8.204, 5.783], [6.396, 9.469, 10.914], [1.36, 10.481, 7.988], [1.685, 6.778, 5.589], [3.518, 1.399, 9.449], [6.303, 9.307, 9.341], [2.223, 2.319, 14.054], [8.206, 0.493, 6.073], [6.148, 6.028, 7.52], [6.812, 5.462, 13.161], [6.993, 0.261, 7.168], [0.993, 8.231, 12.37], [2.26, 8.838, 11.614], [1.627, 2.932, 8.117], [8.802, 3.104, 6.596], [10.018, 9.783, 9.614], [5.395, 8.51, 7.101], [6.852, 3.969, 9.022], [9.861, 4.586, 10.443], [4.347, 6.394, 10.119], [9.749, 0.4, 6.587], [2.838, 5.842, 6.243], [2.62, 2.747, 9.365], [8.747, 5.762, 10.658], [10.18, 0.552, 11.944], [6.639, 9.308, 7.836], [1.596, 1.596, 5.897], [0.88, 4.35, 10.986], [2.412, 4.269, 5.957], [1.772, 7.772, 15.15], [6.123, 1.675, 9.523], [9.667, 7.594, 5.594], [8.064, 9.692, 5.078], [3.17, 5.548, 9.356], [0.899, 9.18, 8.838], [7.376, 5.182, 8.088], [8.221, 6.086, 9.15], [0.787, 4.346, 12.579], [3.662, 4.002, 9.272], [4.619, 6.286, 21.767], [4.289, 8.035, 23.578], [3.14, 9.786, 23.152], [7.098, 4.536, 23.531], [8.541, 4.418, 19.648], [9.542, 8.039, 23.575], [7.14, 9.789, 21.572], [0.814, 2.684, 18.03], [0.477, 1.036, 22.045], [5.99, 8.04, 19.991], [5.733, 4.535, 22.053], [8.448, 8.019, 19.704], [3.143, 2.785, 23.149], [1.846, 4.541, 23.528], [6.07, 9.726, 18.079], [7.146, 6.28, 21.57], [6.195, 2.856, 17.859], [7.422, 9.786, 19.524], [4.616, 2.786, 21.758], [4.615, 9.789, 21.767], [9.868, 6.289, 21.762], [1.844, 1.036, 23.518], [9.541, 4.541, 23.578], [2.192, 9.846, 19.47], [1.904, 5.165, 14.984], [8.396, 6.286, 23.155], [5.731, 1.038, 22.056], [9.539, 1.032, 23.573], [8.395, 2.787, 23.16], [9.447, 7.893, 16.149], [1.891, 2.79, 21.565], [2.248, 2.855, 19.38], [4.85, 1.098, 18.205], [7.147, 2.786, 21.573], [0.74, 0.907, 19.909], [9.867, 2.79, 21.769], [0.951, 9.715, 17.839], [9.975, 1.028, 18.344], [9.861, 9.786, 21.757], [7.1, 8.036, 23.523], [9.935, 4.38, 18.103], [1.891, 9.783, 21.564], [1.895, 6.286, 21.565], [7.407, 2.794, 19.475], [7.338, 6.217, 19.48], [4.286, 1.04, 23.577], [4.848, 8.146, 18.176], [3.143, 6.285, 23.153], [3.635, 2.698, 17.903], [0.784, 3.603, 14.359], [1.942, 6.337, 19.475], [5.895, 6.377, 18.043], [0.742, 4.597, 19.826], [3.214, 4.823, 19.152], [0.482, 4.54, 22.05], [10.082, 6.444, 13.79], [1.848, 8.038, 23.522], [8.565, 1.081, 19.775], [0.701, 8.049, 19.915], [8.394, 9.785, 23.154], [7.097, 1.04, 23.532], [0.382, 6.415, 15.601], [3.88, 7.781, 16.502], [4.288, 4.532, 23.572], [0.481, 8.04, 22.047], [5.729, 8.037, 22.053], [7.279, 6.746, 14.047], [3.217, 7.949, 19.378], [6.021, 4.507, 19.909], [6.016, 1.086, 19.892], [3.266, 1.061, 19.724], [6.022, 9.053, 15.094], [9.842, 8.036, 18.235], [0.89, 6.469, 17.735], [3.571, 1.23, 13.139], [4.867, 4.439, 17.895], [9.966, 0.396, 13.924], [5.635, 1.059, 13.842], [10.176, 4.535, 16.067], [2.305, 9.412, 16.104], [7.342, 2.316, 15.125], [8.806, 2.642, 17.76], [0.916, -0.015, 15.169], [4.611, 4.902, 16.066], [8.545, 1.714, 10.306], [9.228, 8.832, 13.353], [9.621, 2.356, 14.385], [5.639, 0.998, 16.301], [8.219, 0.111, 14.904], [3.721, 6.376, 14.818], [8.858, 9.86, 17.995], [7.579, 5.334, 11.712], [8.839, 6.186, 18.05], [5.187, 5.915, 12.736], [7.944, 8.458, 14.881]]}, "run_times": ["melt and quench of 2 cells with the learned potential PET-MAD, 64 runs (167 atoms): 2,199 to 8,080 s each on 4 vCPUs (AMD EPYC, Intel Xeon).", "r²SCAN relaxation in VASP, 128 runs (167 atoms): 835 to 5,429 s each on 16 vCPUs (AMD EPYC, Intel Xeon).", "HSE06 single point in VASP, 4 runs (167 atoms): 1,705 to 3,071 s each on 16 vCPUs (AMD EPYC, Intel Xeon)."]}